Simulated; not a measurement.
{"stack_from_the_bottom_up": "Rh(111) | about 10 Å of melt-quenched Ti3SiN4 | Rh(111)", "subject": "The electrical resistance and the adhesion of a thin melt-quenched film between two conductors, as at the floor of a via in a chip's wiring.", "series": ["Conductors on both sides of about 10 Å of melt-quenched Ti3SiN4 (what changes is the conductor)", "Liners between two crystals of Rh(111) (what changes is the liner, which is one sheet, a film of about 1 nm, or a few such films)"], "method": {"structure": "Plane-wave PAW r²SCAN in our DFT code, at 0 K, with a smooth cutoff centred on 510 eV and no spin–orbit coupling. The slab has 184 atoms and 75 Å², with vacuum beyond it and a dipole correction. Its crystals share one plane lattice, at which each bulk was relaxed along the normal. Each lead's outer planes keep that bulk's spacing, and the upper ones move as one block. The rest was relaxed with 12 k-points in the plane and 0.2 eV of Gaussian smearing, without spin.", "search": "The film's atoms were placed at random and heated to 4750 K between frozen leads, at a chosen density, on the learned potential PET-MAD-XS. It was cooled at once or within up to 7 ps (with every mass set to 40 u), and then briefly warmed to 700 K with the leads and its thickness free. Of 45 such quenches, PET-MAD picked the lowest that kept both leads whole and were nowhere much ordered, or else the least ordered. r²SCAN relaxed 3, which can order one further, and its lowest is given. So they're small samples of a very fast quench, chosen against order, and neither the film's lowest form nor a deposited film.", "resistance": "Landauer transmission at zero bias between two semi-infinite perfect crystals, from plane-wave PAW DFT in our DFT code, in r²SCAN, PBEsol and LAK (the meta-GGA of Lebeda, Aschebrock and Kümmel), all on one structure. The junction's potential comes from a slab of 304 atoms, with about 15 Å or more of each crystal, k-points that span 38 Å or more, a Gaussian smearing of 0.1 eV and no search for lower electronic states. Each crystal's potential comes from a bulk run of its own. The plane waves fade out smoothly around 510 eV in r²SCAN, 480 eV in PBEsol and 570 eV in LAK. The conductance per area, G, is averaged over the electrons' energies at 300 K, with the atoms at rest, and is summed over 74 inequivalent k-points in r²SCAN, on a fixed mesh of 12×12. With G₁ and G₂ the perfect crystals' ballistic conductances, the specific resistance is 1/G − (1/G₁ + 1/G₂)/2, a formula that takes the arriving electrons' directions to be randomised. 1 fΩ m² is 10⁻¹⁵ Ω m².", "adhesion": "The stack is parted at the weakest rigid cut that was found, which may run through the film, along one of its faces or just inside a lead. The rigid work of separation leaves each half's atoms as they were. The potentials ranked 66 partings, and r²SCAN their best 3. The relaxed work is the same cut's, and is lowered by any energy that the quenched film frees by rearranging, so that cut or another may relax to much less. The whole film is also parted rigidly from each lead, which strips off any of its light atoms that have bonded to that lead, and can leave one with no neighbour. Each half keeps the stack's plane lattice, and for the relaxed work was shaken and relaxed by r²SCAN, with no search for reconstructions. The energies are single points with 24 k-points and 0.15 eV of smearing, extrapolated to none, each with a search for lower electronic states, which tries other magnetic orders in r²SCAN only. PBEsol and RPBE use r²SCAN's structures, scaled evenly to their own mean volume of the two leads."}, "checks_and_errors": {"resistance": "This method missed its lab check. On sharp joins of 27 pairs of elemental metals, the main method differed from the resistances measured in cold, mostly sputtered multilayers by a factor of 1.8 on average, with 16 too high, and several off by over threefold. A magnet counted by a quarter of the sum of its two spins' resistances. Without the 4 pairs that mix most in those samples the mean factor was 1.6. Where two pairs' measurements differ by over 75%, it ordered them rightly 83% of the time. Through a layer of h-BN it was many orders of magnitude under the one measurement, whose transferred sheet may not have been in clean contact. We found no usable measurement for a conducting liner, a residue or a compound's join. As a second code, SIESTA with TBtrans repeated 88 of our smaller junctions in PBEsol, on the same structures and by the same formula. Of those, 53 had a liner or residue, and 81 were drawn at random. It gave no result on 2 more. It hadn't finished 2 more. Our DFT code's whole resistance differed from SIESTA's by a median 1.9%, and by at most 17%.", "adhesion": "Works of adhesion missed our lab check, on 12 similar pairs, nearly all with Cu. Clean cells at 0 K differed from the measurements, most of which were made hot, by 99% of their size on average (10 too high).", "our_tests_of_these_stacks": "In 12 stacks without a quenched film, longer leads with refined k-points moved the resistance by under 4%, but by 9% through graphene, and in eight denser k-points moved the work by under 1%. The other samples show how much the arrangement matters. No wider repeat or slower quench was tried.", "limits": "Each sample is one small periodic patch, whose atoms are at rest. Semilocal functionals can make an oxide or a nitride conduct too well."}, "layers_in_r²SCAN": {"lower Rh": {"crystal": "fcc", "surface_cells": 12, "principal_strains_in_the_plane_percent": [0.0, 0.0], "strain_along_the_normal_percent": 0.0}, "Ti3SiN4": {"atoms": {"Ti": 24, "Si": 8, "N": 32}, "atoms_per_nm2": 85.3, "range_of_their_heights_A": 8.93}, "upper Rh": {"crystal": "fcc", "surface_cells": 12, "principal_strains_in_the_plane_percent": [0.0, 0.0], "strain_along_the_normal_percent": 0.0, "least_angle_between_its_closest_rows_and_those_of_the_crystal_below_deg": 0, "orientation": "the lower lead's"}}, "resistance": {"by_method": {"r²SCAN": {"specific_resistance_fOhm_m2": 9.96, "conductance_per_fOhm_m2": 0.09602, "perfect_crystal's_ballistic_conductance_per_fOhm_m2": 2.22, "percent_of_channels_reflected": 95.7, "change_in_the_resistance_on_every_other_k_point_percent": -0.2}, "PBEsol": {"specific_resistance_fOhm_m2": 8.7, "conductance_per_fOhm_m2": 0.1092, "perfect_crystal's_ballistic_conductance_per_fOhm_m2": 2.2, "percent_of_channels_reflected": 95.0, "change_in_the_resistance_on_every_other_k_point_percent": 0.2}, "LAK": {"specific_resistance_fOhm_m2": 11.0, "conductance_per_fOhm_m2": 0.08754, "perfect_crystal's_ballistic_conductance_per_fOhm_m2": 2.25, "percent_of_channels_reflected": 96.1, "change_in_the_resistance_on_every_other_k_point_percent": -0.8}}, "range_across_methods_as_percent_of_their_mean": 23.0, "what_it_adds_to_a_via_of_10_by_10_nm_in_r²SCAN_ohm": 99.6}, "adhesion": {"the weakest cut": {"rigid_work_of_separation_J_m2": {"r²SCAN": 3.71, "PBEsol": 4.13, "RPBE": 2.97}, "relaxed_work_of_separation_J_m2": {"r²SCAN": 3.48, "PBEsol": 3.94, "RPBE": 2.75}, "where": "The cut leaves the film whole, and tears 12 Rh from the upper lead (whose planes have 12).", "work_functions_of_the_relaxed_faces_in_r²SCAN_eV": {"lower half": 4.7, "upper half": 5.12}}, "lower Rh | Ti3SiN4": {"rigid_work_of_parting_the_whole_film_from_that_lead_J_m2": {"r²SCAN": 4.37, "PBEsol": 4.63, "RPBE": 3.62}}, "Ti3SiN4 | upper Rh": {"rigid_work_of_parting_the_whole_film_from_that_lead_J_m2": {"r²SCAN": 4.96, "PBEsol": 5.18, "RPBE": 4.16}}}, "other_samples": [{"upper_lead's_orientation": "turned by 180° about the normal from the given form's", "r²SCAN_energy_over_the_given_form_J_m2": 0.079, "r²SCAN_specific_resistance_fOhm_m2": 8.54, "r²SCAN_rigid_work_of_separation_J_m2": 3.73, "r²SCAN_relaxed_work_of_separation_J_m2": 2.07, "notes": ["The film is disordered, apart from any layering.", "The cut leaves 14 N + 11 Ti + 4 Si of the film below it and 18 N + 13 Ti + 4 Si above.", "As the halves relaxed, 11 of the film's 64 atoms moved by over 0.5 Å, and the furthest went 1.4 Å."]}, {"r²SCAN_energy_over_the_given_form_J_m2": 0.248, "r²SCAN_specific_resistance_fOhm_m2": 18.0, "r²SCAN_rigid_work_of_separation_J_m2": 3.67, "r²SCAN_relaxed_work_of_separation_J_m2": 3.46, "notes": ["The film is disordered, apart from any layering.", "The cut leaves the film whole, and tears 12 Rh from the lower lead (whose planes have 12).", "As the halves relaxed, none of the film's 64 atoms moved by over 0.5 Å, and the furthest went 0.3 Å."]}], "with_copper_for_comparison": {"Cu(111) | about 10 Å of melt-quenched Ti3SiN4 | Cu(111)": {"specific_resistance_fOhm_m2": {"r²SCAN": 5.24, "PBEsol": 4.77, "LAK": 5.4}, "rigid_work_of_separation_J_m2": {"r²SCAN": 1.95, "PBEsol": 2.13, "RPBE": 1.33}, "notes": ["The cut parts the whole film cleanly from the upper lead."]}}, "bonds_and_charges_in_r²SCAN": {"Ti3SiN4": {"its_atoms": {"Si": {"atoms": 8, "mean_bader_charge_e": 2.49, "mean_hirshfeld_moment_muB": 0.0}, "N": {"atoms": 32, "mean_bader_charge_e": -1.78, "mean_hirshfeld_moment_muB": 0.0}, "Ti": {"atoms": 24, "mean_bader_charge_e": 1.87, "mean_hirshfeld_moment_muB": 0.0}}, "their_neighbours": {"N-N": {"shortest_A": 2.5}, "N-Si": {"shortest_A": 1.69, "within_2.18_A": {"for_each_atom": 0.7, "mean_A": 1.75}}, "N-Ti": {"shortest_A": 1.85, "within_2.59_A": {"for_each_atom": 3.3, "mean_A": 2.08}}, "N-Rh": {"shortest_A": 2.01, "within_2.56_A": {"for_each_atom": 0.2, "mean_A": 2.13}}, "Si-N": {"shortest_A": 1.69, "within_2.18_A": {"for_each_atom": 2.8, "mean_A": 1.75}}, "Si-Si": {"shortest_A": 2.47, "within_2.66_A": {"for_each_atom": 0.2, "mean_A": 2.47}}, "Si-Ti": {"shortest_A": 2.65, "within_3.07_A": {"for_each_atom": 2.4, "mean_A": 2.84}}, "Si-Rh": {"shortest_A": 2.22, "within_3.04_A": {"for_each_atom": 1.4, "mean_A": 2.4}}, "Ti-N": {"shortest_A": 1.85, "within_2.59_A": {"for_each_atom": 4.4, "mean_A": 2.08}}, "Ti-Si": {"shortest_A": 2.65, "within_3.07_A": {"for_each_atom": 0.8, "mean_A": 2.84}}, "Ti-Ti": {"shortest_A": 2.8, "within_3.48_A": {"for_each_atom": 6.0, "mean_A": 3.14}}, "Ti-Rh": {"shortest_A": 2.32, "within_3.44_A": {"for_each_atom": 1.8, "mean_A": 2.83}}}, "the_leads'_atoms_that_it_touches_beyond_that_range": {"Rh": {"atoms": 24, "mean_bader_charge_e": -0.31, "mean_hirshfeld_moment_muB": -0.01}}}, "the leads' deeper relaxed planes": {"lower Rh": {"Rh": {"atoms": 24, "mean_bader_charge_e": 0.0, "mean_hirshfeld_moment_muB": -0.07}}, "upper Rh": {"Rh": {"atoms": 24, "mean_bader_charge_e": -0.01, "mean_hirshfeld_moment_muB": -0.07}}}, "net_bader_charge_e_per_nm2": {"lower Rh": -4.9, "Ti3SiN4": 10.3, "upper Rh": -5.5}}, "notes": ["The film is disordered, apart from any layering: in its most ordered slice of 16 heavy atoms, the strongest Bragg peak off the normal has 0.77 of a lattice's amplitude, against 0.69 for random places.", "Of its 32 N atoms, the lower lead bonds to 3 and the upper to 2.", "As the halves relaxed, none of the film's 64 atoms moved by over 0.5 Å, and the furthest went 0.4 Å.", "r²SCAN found moments of up to 0.4 μB in the stack, 0.6 μB in the lower half, 0.6 μB in the upper half, 0.6 μB in the rigid lower half and 0.6 μB in the rigid upper half, counting the slab's far faces.", "RPBE found moments of up to 0.3 μB in the rigid lower half, counting the slab's far faces."], "structure": {"about": "The relaxed slab. Its first 24 atoms and its next 24 are perfect crystal, which the lower and the upper lead continue.", "cell_A": [[9.31, 0.0, 0.0], [-4.655, 8.0626, 0.0], [0.0, 0.0, 43.0]], "atoms_A": [["Rh", -3.103, 5.375, 8.694], ["Rh", 1.552, 0.0, 8.694], ["Rh", 1.552, 2.688, 8.694], ["Rh", 1.552, 5.375, 8.694], ["Rh", 6.207, 0.0, 8.694], ["Rh", 6.207, 2.688, 8.694], ["Rh", -0.776, 4.031, 8.694], ["Rh", -0.776, 6.719, 8.694], ["Rh", 3.879, 1.344, 8.694], ["Rh", 3.879, 4.031, 8.694], ["Rh", 3.879, 6.719, 8.694], ["Rh", -0.776, 1.344, 8.694], ["Rh", -3.879, 6.719, 6.5], ["Rh", 0.776, 1.344, 6.5], ["Rh", 0.776, 4.031, 6.5], ["Rh", 0.776, 6.719, 6.5], ["Rh", 5.431, 1.344, 6.5], ["Rh", 5.431, 4.031, 6.5], ["Rh", -1.552, 5.375, 6.5], ["Rh", 3.103, 0.0, 6.5], ["Rh", 3.103, 2.688, 6.5], ["Rh", 3.103, 5.375, 6.5], ["Rh", 7.758, 0.0, 6.5], ["Rh", -1.552, 2.688, 6.5], ["Rh", 0.292, 7.701, 33.972], ["Rh", 4.947, 2.325, 33.972], ["Rh", 4.947, 5.013, 33.972], ["Rh", -4.363, 7.701, 33.972], ["Rh", 0.292, 2.325, 33.972], ["Rh", 0.292, 5.013, 33.972], ["Rh", 2.62, 6.357, 33.972], ["Rh", 7.275, 0.982, 33.972], ["Rh", -2.035, 3.669, 33.972], ["Rh", -2.035, 6.357, 33.972], ["Rh", 2.62, 0.982, 33.972], ["Rh", 2.62, 3.669, 33.972], ["Rh", 1.068, 6.357, 36.166], ["Rh", 5.723, 0.982, 36.166], ["Rh", 5.723, 3.669, 36.166], ["Rh", -3.587, 6.357, 36.166], ["Rh", 1.068, 0.982, 36.166], ["Rh", 1.068, 3.669, 36.166], ["Rh", 3.395, 5.013, 36.166], ["Rh", 3.395, 7.701, 36.166], ["Rh", -1.26, 2.325, 36.166], ["Rh", -1.26, 5.013, 36.166], ["Rh", -1.26, 7.701, 36.166], ["Rh", 3.395, 2.325, 36.166], ["Rh", -0.758, 1.397, 15.213], ["Rh", -0.8, 4.007, 15.173], ["Rh", -0.781, 6.724, 15.266], ["Rh", 3.782, 1.325, 15.422], ["Rh", 3.912, 4.044, 15.455], ["Rh", 3.889, 6.734, 15.242], ["Rh", -3.114, 8.005, 15.261], ["Rh", 1.554, 2.755, 15.152], ["Rh", 1.492, 5.327, 15.295], ["Rh", 6.247, 0.044, 15.452], ["Rh", 6.213, 2.705, 15.246], ["Rh", -3.072, 5.384, 15.535], ["Rh", 7.734, 2.673, 12.985], ["Rh", -1.561, 5.385, 13.043], ["Rh", 3.095, -0.003, 13.052], ["Rh", 3.131, 2.687, 13.065], ["Rh", 3.098, 5.364, 13.106], ["Rh", 7.748, 0.001, 13.036], ["Rh", 0.79, 1.339, 13.016], ["Rh", 0.757, 4.037, 12.993], ["Rh", 0.779, 6.73, 13.066], ["Rh", 5.405, 1.335, 13.141], ["Rh", 5.441, 4.045, 13.136], ["Rh", 5.423, 6.703, 13.088], ["Rh", -2.331, 4.038, 10.848], ["Rh", -2.33, 6.712, 10.862], ["Rh", 2.342, 1.345, 10.852], ["Rh", 2.342, 4.034, 10.864], ["Rh", 2.331, 6.712, 10.863], ["Rh", 6.972, 1.338, 10.847], ["Rh", 0.001, 2.678, 10.839], ["Rh", 0.001, 5.38, 10.851], ["Rh", 4.66, 0.01, 10.885], ["Rh", 4.662, 2.696, 10.874], ["Rh", 4.661, 5.369, 10.89], ["Rh", -4.651, 8.052, 10.858], ["Rh", 2.699, 3.673, 27.322], ["Rh", 2.664, 6.37, 27.449], ["Rh", 7.294, 0.966, 27.223], ["Rh", -2.1, 3.685, 27.274], ["Rh", -2.136, 6.362, 27.446], ["Rh", 2.602, 1.022, 27.122], ["Rh", 4.991, 2.352, 27.496], ["Rh", 4.978, 5.027, 27.363], ["Rh", -4.37, 7.707, 27.369], ["Rh", 0.286, 2.261, 27.511], ["Rh", 0.376, 5.014, 27.219], ["Rh", 0.333, 7.769, 27.24], ["Rh", 3.402, 2.329, 29.597], ["Rh", 3.39, 5.02, 29.633], ["Rh", 3.392, 7.715, 29.625], ["Rh", -1.283, 2.322, 29.65], ["Rh", -1.252, 5.015, 29.601], ["Rh", -1.262, 7.72, 29.578], ["Rh", 5.727, 0.963, 29.612], ["Rh", 5.752, 3.69, 29.611], ["Rh", -3.622, 6.37, 29.643], ["Rh", 1.088, 0.975, 29.573], ["Rh", 1.08, 3.673, 29.626], ["Rh", 1.043, 6.341, 29.569], ["Rh", 4.168, 0.979, 31.799], ["Rh", 4.164, 3.666, 31.802], ["Rh", 4.16, 6.355, 31.83], ["Rh", -0.478, 0.982, 31.804], ["Rh", -0.482, 3.673, 31.816], ["Rh", -0.488, 6.363, 31.793], ["Rh", 1.84, 7.702, 31.809], ["Rh", 6.495, 2.327, 31.818], ["Rh", -2.807, 5.019, 31.803], ["Rh", -2.807, 7.689, 31.818], ["Rh", 1.844, 2.31, 31.798], ["Rh", 1.833, 5.012, 31.798], ["Si", 4.108, 3.312, 20.361], ["N", 1.892, 0.122, 22.631], ["Ti", -4.206, 8.05, 19.865], ["Ti", -1.314, 5.152, 22.589], ["N", 3.691, 2.632, 21.997], ["N", 0.969, 1.851, 20.69], ["Ti", 4.463, 2.26, 25.239], ["Ti", 2.38, 4.216, 17.662], ["N", 6.228, 5.183, 21.902], ["N", 3.926, 7.933, 21.711], ["Ti", 3.482, 5.565, 25.357], ["Si", 1.269, 6.684, 17.161], ["N", 4.524, 3.944, 24.164], ["Ti", -2.748, 5.552, 19.842], ["Ti", 0.385, 1.225, 22.434], ["N", 4.375, 1.705, 19.653], ["N", -0.667, 4.894, 20.607], ["Ti", 0.675, 3.59, 19.981], ["Ti", 1.315, 0.024, 25.003], ["N", 5.692, 1.179, 23.998], ["N", 2.591, 4.066, 19.797], ["N", 1.578, 7.655, 20.32], ["N", 5.039, 6.436, 24.423], ["N", -2.205, 7.442, 19.831], ["N", 4.706, 6.085, 19.735], ["N", 4.302, 4.037, 17.527], ["N", 2.847, 1.333, 24.939], ["Ti", 0.913, 1.713, 17.223], ["N", 2.872, 1.455, 17.378], ["Si", 6.06, 1.264, 19.87], ["Ti", 2.822, 1.059, 20.881], ["Ti", 4.651, 6.042, 17.578], ["Ti", 1.403, 2.883, 25.313], ["N", 6.624, 1.706, 18.34], ["N", 9.06, 0.303, 18.136], ["Ti", -1.75, 7.488, 17.667], ["Ti", 6.646, 0.201, 22.259], ["N", 0.47, 3.453, 18.133], ["Ti", 4.76, 2.197, 17.537], ["Ti", -0.796, 4.833, 17.352], ["N", -1.94, 3.696, 23.72], ["Si", 1.649, 5.797, 23.184], ["Ti", 4.877, 6.415, 22.535], ["Si", 7.612, 0.864, 17.231], ["Ti", 2.89, 6.075, 20.093], ["N", -0.074, 6.674, 18.249], ["N", 2.296, 6.922, 24.28], ["N", 6.645, 1.923, 21.365], ["Ti", 7.875, 2.315, 25.046], ["N", 0.159, 1.519, 24.356], ["Ti", 3.724, 0.034, 23.344], ["Si", 3.214, 3.898, 23.017], ["N", -0.383, 3.536, 26.095], ["Si", -0.686, 6.438, 25.772], ["Ti", -0.25, 6.852, 20.348], ["N", -1.557, 6.378, 24.298], ["Ti", 6.286, 5.025, 25.005], ["N", -2.619, 5.576, 17.773], ["Si", 6.29, 0.045, 25.329], ["N", 0.359, 6.642, 22.437], ["N", 2.584, 6.103, 18.14], ["Ti", 5.85, 3.199, 22.521], ["N", 1.701, 4.183, 23.832], ["N", 3.077, 5.435, 22.166]]}, "run_times": ["r²SCAN relaxation of a bulk crystal, in our DFT code (1 atoms): 6 s on 8 vCPUs (AMD EPYC).", "r²SCAN relaxation of the bulk crystals on their common plane lattice, in our DFT code (1 atoms): 7 s on 8 vCPUs (AMD EPYC).", "melting and quenching of the film with the learned potentials PET-MAD-XS and PET-MAD (184 atoms): 1,239 s on 16 vCPUs (Intel Xeon).", "r²SCAN relaxation of the stack, in our DFT code, 3 runs (184 atoms): 1,467 to 1,757 s each on 32 vCPUs (AMD EPYC 9755, Intel Xeon).", "r²SCAN single point, in our DFT code, 25 runs (48 to 184 atoms): 53 to 315 s each on one H100.", "search for the weakest rigid cut with the learned potentials PET-MAD-XS and PET-MAD, 3 runs (184 atoms): 138 to 188 s each on 16 vCPUs (AMD EPYC).", "r²SCAN single point, in our DFT code, 9 runs (48 to 60 atoms): 2,174 to 4,919 s each on 16 vCPUs (AMD EPYC, Intel Xeon, Intel Xeon 6975P-C).", "r²SCAN single point, in our DFT code, in which at least one calculation stopped for want of memory, 10 runs (48 atoms): 357 to 1,406 s each on 16 vCPUs (AMD EPYC, Intel Xeon).", "r²SCAN relaxation of one of the parted halves, in our DFT code, 3 runs (136 atoms): 28 to 60 s each on one H100.", "PBEsol relaxation of a bulk crystal, in our DFT code (1 atoms): 5 s on 8 vCPUs (AMD EPYC).", "PBEsol single point, in our DFT code, 3 runs (136 to 184 atoms): 38 to 48 s each on one H100.", "RPBE relaxation of a bulk crystal, in our DFT code (1 atoms): 5 s on 8 vCPUs (AMD EPYC).", "RPBE single point, in our DFT code, 3 runs (136 to 184 atoms): 59 to 74 s each on one H100.", "r²SCAN relaxation of one of the parted halves, in our DFT code, 6 runs (48 to 95 atoms): 170 to 1,437 s each on 16 vCPUs (AMD EPYC, Intel Xeon).", "PBEsol single point, in our DFT code, 4 runs (48 to 60 atoms): 235 to 768 s each on 16 vCPUs (AMD EPYC, Intel Xeon).", "RPBE single point, in our DFT code, 4 runs (48 to 60 atoms): 448 to 1,355 s each on 16 vCPUs (AMD EPYC, Intel Xeon).", "PBEsol single point, in our DFT code, 2 runs (124 atoms): 562 to 1,404 s each on 32 vCPUs (AMD EPYC, Intel Xeon).", "RPBE single point, in our DFT code, 2 runs (124 atoms): 1,529 to 2,587 s each on 32 vCPUs (AMD EPYC, Intel Xeon).", "r²SCAN transmission in our DFT code, 3 runs (304 atoms): 191 to 198 s each on one H100.", "PBEsol transmission in our DFT code (304 atoms): 206 s on one H100.", "LAK transmission in our DFT code (304 atoms): 293 s on one H100."]}